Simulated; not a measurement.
{"formula": "Bi3NF6", "space_group": "Pbcm", "property": "elastic stiffness", "method": {"name": "r²SCAN, from the stresses under strains of about 1% with the atoms relaxed, at 0 K", "program": "dft", "known_error": "In our tests of r²SCAN on semiconductors and insulators without moments, the bulk modulus was typically 6% from the measured one (167 crystals), and the shear modulus 4%, mostly too high (57)."}, "notes": ["The constants are the independent ones, in Voigt's notation, with x along a and y in the plane of a and b.", "The first three moduli are a polycrystal's, as Hill's means of Reuss's and Voigt's bounds, and they give the sound speeds and the Debye temperature. The hydrostatic bulk modulus is a single crystal's, in the limit of zero pressure. The minimum conductivity is Cahill's estimate of what vibrations alone would carry in the same solid fully disordered, at high temperature, and isn't the crystal's.", "An elastically stable crystal can still have unstable vibrations.", "The values leave out spin–orbit coupling.", "The remaining notes are on the crystal's structure and ground state.", "Without spin–orbit coupling, the gap in r²SCAN of a compound of Pb, Bi or Po can be far wider than the real one, as it is in PbTe and Bi₂Te₃.", "With spin–orbit coupling a gap in r²SCAN is usually too narrow, so it needn't be nearer the real one than the gap without."], "caution": "The crystal's structure or ground state is in some doubt; see the notes after the results.", "values": {"bulk_modulus_GPa": 64.8, "shear_modulus_GPa": 31.7, "young_modulus_GPa": 81.9, "poisson_ratio": 0.29, "elastically_stable": true, "elastic_constants_GPa": {"C11": 111, "C12": 50.4, "C13": 43.0, "C22": 110, "C23": 40.2, "C33": 97.7, "C44": 30.4, "C55": 36.4, "C66": 30.9}, "density_g_per_cm3": 8.15, "hydrostatic_bulk_modulus_GPa": 64.5, "bulk_modulus_bounds_GPa": [64.5, 65.1], "shear_modulus_bounds_GPa": [31.6, 31.9], "universal_anisotropy_index": 0.05, "bulk_over_shear_modulus": 2.04, "young_moduli_along_x_y_z_GPa": [80.5, 81.7, 76.1], "linear_compressibilities_along_x_y_z_per_TPa": [4.39, 4.77, 6.34], "longitudinal_sound_speed_km_per_s": 3.63, "transverse_sound_speed_km_per_s": 1.97, "mean_sound_speed_km_per_s": 2.2, "debye_temperature_K": 264, "minimum_lattice_thermal_conductivity_W_per_m_K": 0.68}, "structure": {"cell": {"a": 5.791, "b": 5.712, "c": 18.61}, "sites": [["Bi", "4d", 0.2187, 0.0293, 0.25], ["Bi", "8e", 0.2968, 0.0098, 0.5685], ["N", "4c", 0.5133, 0.25, 0], ["F", "4c", 0.0087, 0.25, 0], ["F", "4d", 0.3908, 0.3795, 0.25], ["F", "8e", 0.028, 0.736, 0.1784], ["F", "8e", 0.3742, 0.047, 0.1281]], "relaxed_in": "r²SCAN", "starting_structure": "a calculated one from the Materials Project"}, "ground_state": {"method": "r²SCAN", "program": "dft", "energy_above_hull_meV_per_atom": 66, "magnetic_order": "none"}, "notes_on_the_results": {"notes": ["The remaining notes are on the crystal's structure and ground state.", "The ground state's band edges weren't searched for again with spin–orbit coupling, so its gap with that may be too wide."]}, "run_times": {"this_property": ["r²SCAN relaxation in a fixed cell for the elastic constants, 7 runs (40 atoms, 32 k-points): from 17 s (1 step) to 2.0 min (9 steps) on 16 vCPUs, summing to 6.6 min."]}}